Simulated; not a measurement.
{"formula": "Rh3In3Ga", "space_group": "R-3m", "property": "orbital make-up of the electronic states", "method": {"name": "r²SCAN, with Löwdin's projections of the states", "program": "our DFT code", "known_error": "In our tests on 61 crystals, our DFT code and VASP agreed within 0.05 eV on a centre and 1 point on a share nine times in ten, but another choice of orbitals often changes a share by 10 to 60% of itself, and typically moves a centre by 0.1 eV, or by 0.3 for an early metal's d and 0.7 for a metal's p."}, "notes": ["Our DFT code projects the states on free atoms' orbitals, made orthogonal by Löwdin's method, and our own script averages over energy, so counts and shares are approximate.", "A shell's centre is the mean energy of the middle 80% of its filled states, over all its element's atoms, and its marks are the means around their 10% and 90% points. Its count includes its share of the bonds, so a formally empty shell has one too.", "Energies are from the Fermi level, and states are counted down to −12 eV, or −17 for In 5s, In 5p, Ga 4s and Ga 4p. A shell may have gaps between its marks, so its centre is a mean and needn't be a level. Weight in a distant band can pull a mark far out, and the centre too.", "Densities of states are of both spins, and are converged to about 5%, except beside narrow peaks and in dips. Those at the Fermi level are averaged over about 0.1 eV, so beside a steep edge they take in its tail.", "The rest of the states lies in shells that aren't named, such as most elements' outer s, or in no orbital, as between the atoms. Most metals' empty p shells aren't projected on, so their neighbours' counts and shares take in part of that weight.", "These states are calculated without spin–orbit coupling, which would split In 5p."], "values": {"filled_shells": {"Rh 4d": {"electrons_per_atom": 8.5, "centre_eV": -2.63, "lower_mark_eV": -4.7, "upper_mark_eV": -1.2}, "In 5s": {"electrons_per_atom": 1.0, "centre_eV": -6.8, "lower_mark_eV": -9.2, "upper_mark_eV": -4.2}, "In 5p": {"electrons_per_atom": 1.9, "centre_eV": -4.05, "lower_mark_eV": -7.9, "upper_mark_eV": -1.0}, "Ga 4s": {"electrons_per_atom": 1.1, "centre_eV": -7.16, "lower_mark_eV": -9.3, "upper_mark_eV": -4.3}, "Ga 4p": {"electrons_per_atom": 2.0, "centre_eV": -3.85, "lower_mark_eV": -7.5, "upper_mark_eV": -1.0}}, "states_at_the_fermi_level_per_eV_per_atom": 0.56, "mean_states_per_eV_per_atom_in_ranges_from_the_fermi_level": {"−1.5 to 0 eV": 0.39, "−0.3 to 0 eV": 0.66, "0 to 0.3 eV": 0.4, "0 to 1.5 eV": 0.42}, "shares_at_the_fermi_level_percent": {"Rh 4d": 66, "In 5p": 19, "Ga 4p": 7, "In 5s": 3, "Ga 4s": 1, "the rest": 4}, "states_at_the_fermi_level_per_eV_per_atom_of_its_element": {"Rh 4d": 0.87, "In 5s": 0.035, "In 5p": 0.25, "Ga 4s": 0.047, "Ga 4p": 0.27}}, "structure": {"cell": {"a": 8.781, "c": 5.543}, "sites": [["Rh", "9d", 0.5, 0, 0.5], ["In", "9e", 0.5, 0, 0], ["Ga", "3a", 0, 0, 0]], "relaxed_in": "r²SCAN", "starting_structure": "a calculated one from the Alexandria database"}, "ground_state": {"method": "r²SCAN", "program": "our DFT code", "energy_above_hull_meV_per_atom": 83, "magnetic_order": "none"}, "notes_on_the_results": {"notes": ["Within 1.5 eV of the Fermi level the density of states, per eV and atom and averaged over about 0.1 eV, is highest (1.03) at the lower end of that range. Within 1.5 eV of the Fermi level it is lowest (0.22) at −0.80 eV."]}, "run_times": {"this_property": ["Our DFT code, r²SCAN single point with density of states (7 atoms, 8×8×8 k-mesh, 15×15×15 k-mesh for the density of states): 24 s on 16 vCPUs (Intel Xeon)."]}}